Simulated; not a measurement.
{"formula": "Mg(OH)2", "space_group": "P-3m1", "property": "the phonon spectrum, its stability, and the vibrational entropy and zero-point energy", "method": {"name": "harmonic phonons, starting from the crystal as relaxed in r²SCAN+rVV10", "program": "dft", "settings": {"functional": "PBEsol"}, "run_in": "PBEsol", "as_run": ["The crystal was first relaxed again in that method, from 7.84 to 7.87 Å³ per atom. That method has no dispersion forces, so the low modes that move whole layers, chains or molecules are unsure.", "The LO–TO splitting is from Born charges and ε∞ found by perturbation theory with PBEsol."], "by_quantity": ["highest phonon at Γ without LO–TO splitting: PBEsol, harmonic, on the crystal relaxed again in that"], "in_general": "Force constants come from frozen waves, after relaxing the crystal again if the functional is another, and the LO–TO splitting from Born charges. Anharmonicity is left out, so a structure that heat keeps stable can have imaginary modes. Soft modes depend strongly on the cell, and therefore on the functional. Nine in ten simple crystals' entropies lie within 6% of measured ones (76 tests; CRC Handbook; Robie and Hemingway, 1995). The DFT code gives the forces and Born charges. Our own scripts find the force constants and frequencies at the calculated wavevectors. phonopy interpolates between them, and the scripts sum over its modes."}, "notes": ["Dispersion: every mode's frequency in cm⁻¹ along three lines from Γ, in the reciprocal axes of the conventional cell, up to the wave that doubles the primitive cell. A point with * is interpolated. At ζ = 0 the modes have the field of a long wave along that line."], "caution": "Some of these results are doubtful; see the notes after them.", "values": {"has_no_imaginary_phonon_by_PBEsol": false, "lowest_optical_phonon_at_Γ_(negative_if_imaginary)_by_PBEsol_in_cm⁻¹": 278, "highest_phonon_at_Γ_without_the_LO_shift_by_PBEsol_in_cm⁻¹": 3675, "lowest_phonon_among_the_waves_that_double_the_cell_(negative_if_imaginary)_by_PBEsol_in_cm⁻¹": 78, "most_imaginary_phonon_(negative_or_0_if_there_is_none)_by_PBEsol_in_cm⁻¹": -165, "top_of_the_phonon_spectrum_by_PBEsol_in_cm⁻¹": 3701, "mean_phonon_frequency_by_PBEsol_in_cm⁻¹": null, "ratio_of_the_lowest_phonon_gap's_upper_edge_to_its_lower_(1_if_there_is_no_gap)_by_PBEsol": null, "zero-point_energy_by_PBEsol_in_meV_per_atom": null, "vibrational_entropy_at_298_K_by_PBEsol_in_J/(K·mol_of_atoms)": null, "harmonic_heat_capacity_at_298_K_by_PBEsol_in_J/(K·mol_of_atoms)": null}, "structure": {"cell": {"a": 3.134, "c": 4.612}, "sites": [["Mg", "1a", 0, 0, 0], ["O", "2d", "1/3", "2/3", 0.2249], ["H", "2d", "1/3", "2/3", 0.4333]], "relaxed_in": "r²SCAN+rVV10", "starting_structure": "a measured one from the Crystallography Open Database"}, "notes_on_the_results": {"notes": ["Harmonic phonons with PBEsol, by frozen waves at 14 distinct wavevectors, interpolated by phonopy from a superlattice that is at least 14 Å across. The crystal was first relaxed again in that method, from 7.84 to 7.87 Å³ per atom. That method has no dispersion forces, so the low modes that move whole layers, chains or molecules are unsure. The LO–TO splitting is from Born charges and ε∞ found by perturbation theory with PBEsol.", "Structure in PBEsol: {\"group\": \"P-3m1\", \"cell\": {\"a\": 3.151, \"c\": 4.579}, \"sites\": [[\"Mg\", \"1a\", 0, 0, 0], [\"O\", \"2d\", \"1/3\", \"2/3\", 0.2267], [\"H\", \"2d\", \"1/3\", \"2/3\", 0.4395]]} Neighbours: Mg has 6 O at 2.09 Å [MgO₆ octahedron, angles 82 to 98°]. O has 1 H at 0.97 Å and 3 Mg at 2.09 Å. H has 1 O at 0.97 Å, and faces 3 O at 2.38 Å (O–H···O 130°). The shortest Mg–Mg distance is 3.15 Å.", "Stability: there are imaginary modes at 1 of the 14 wavevectors that were calculated. The lowest mode is 165i cm⁻¹ at K. It has 70% of its kinetic energy on H and 25% on Mg. H moves furthest. So the crystal would distort at 0 K, unless zero-point motion prevents it. Heat can make such a structure stable, which harmonic phonons can't show.", "At Γ the optical modes are at 278 (×2), 366 (×2), 390 (×2), 447, 472, 857 (×2), 3614 and 3675 cm⁻¹. That is without the field of a longitudinal wave, with which the highest is 3701 cm⁻¹. No mode elsewhere is higher.", "On the zone's boundary, where a wave doubles the cell, the lowest mode at each point is 78 cm⁻¹ at A, 190 cm⁻¹ at M and 200 cm⁻¹ at L.", "The following don't count as values, since they need every mode to be real. With every imaginary mode, which is 0.6% of all, taken as a real one of the same size, the sums over the zone give a mean frequency of 860 cm⁻¹, a zero-point energy of 160.0 meV per atom, and at 298 K an entropy of 13.1 and a heat capacity of 15.2 J/(K·mol of atoms). The lowest gap in the spectrum runs from 472 to 591 cm⁻¹.", "Along (ζ, 0, 0), ζ = 0: 0 (×3), 278 (×2), 366, 375, 390, 447, 472, 732, 857 (×2), 3614, 3675; ζ = 1/8*: 56, 72, 124, 281, 302, 362, 369, 383, 443, 456, 721, 868, 871, 3614, 3669; ζ = 1/4*: 117, 134, 233, 279, 309, 342, 373, 375, 425, 448, 690, 894, 904, 3617, 3657; ζ = 3/8*: 172, 177, 235, 296, 298, 349, 375, 381, 415, 449, 652, 921, 934, 3621, 3646; ζ = 1/2: 190, 201, 214, 294, 294, 348, 384, 404, 421, 435, 636, 931, 945, 3624, 3641.", "Along (ζ, ζ, 0), ζ = 0: as above; ζ = 1/6: 106, 172, 251, 279, 300, 337, 375, 394, 425, 439, 692, 854, 951, 3618, 3653; ζ = 1/4*: 107i, 251, 283, 296, 331, 349, 353, 405, 423, 426, 694, 821, 1009, 3624, 3640; ζ = 1/3: 165i, 294 (×2), 330, 344 (×2), 359, 388, 417 (×2), 751 (×2), 1032, 3631 (×2); ζ = 1/2: 190, 201, 214, 294, 294, 348, 384, 404, 421, 435, 636, 931, 945, 3624, 3641.", "Along (0, 0, ζ), ζ = 0: 0 (×3), 278 (×2), 366 (×2), 390 (×2), 447, 596, 857 (×2), 3614, 3701; ζ = 1/8*: 30 (×2), 49, 276 (×2), 366 (×2), 398 (×2), 446, 595, 854 (×2), 3614, 3700; ζ = 1/4*: 55 (×2), 92, 271 (×2), 366 (×2), 414 (×2), 443, 593, 848 (×2), 3615, 3699; ζ = 3/8*: 72 (×2), 120, 266 (×2), 368 (×2), 426 (×2), 440, 591, 842 (×2), 3616, 3697; ζ = 1/2: 78 (×2), 131, 263 (×2), 369 (×2), 429 (×2), 438, 591, 840 (×2), 3617, 3697."], "on_the_method": {"caveats": ["Harmonic phonons with PBEsol, by frozen waves at 14 distinct wavevectors, interpolated by phonopy from a superlattice that is at least 14 Å across. The crystal was first relaxed again in that method, from 7.84 to 7.87 Å³ per atom. That method has no dispersion forces, so the low modes that move whole layers, chains or molecules are unsure.", "Stability: there are imaginary modes at 1 of the 14 wavevectors that were calculated.", "The following don't count as values, since they need every mode to be real. With every imaginary mode, which is 0.6% of all, taken as a real one of the same size, the sums over the zone give a mean frequency of 860 cm⁻¹, a zero-point energy of 160.0 meV per atom, and at 298 K an entropy of 13.1 and a heat capacity of 15.2 J/(K·mol of atoms)."]}}, "run_times": {"this_calculation": ["PBEsol single point, 80 runs: from 1 s (5 atoms, 288 k-points) to 25 s (30 atoms, 48 k-points) on 4 vCPUs (Intel Xeon), summing to 12 min.", "PBEsol relaxation, 2 runs (5 atoms): 4 s (288 k-points, 8 steps) and 7 s (1,176 k-points, 2 steps) on 4 vCPUs (Intel Xeon).", "PBEsol single point with band energies, 2 runs (5 atoms, 245 k-points): 1 s (bands at 4 k-points) and 2 s (bands at 192 k-points) on 4 vCPUs (Intel Xeon).", "PBEsol DFPT permittivity and Born charges with their ground state (5 atoms, 245 k-points, 384-point k-mesh for the field's response in a reduced basis): 9 s on 4 vCPUs (Intel Xeon).", "phonopy, phonon spectrum and thermal properties from given force constants (5 atoms): 3 s on 4 vCPUs (Intel Xeon).", "phonopy, phonon dispersion from given force constants (5 atoms): 2 s on 4 vCPUs (Intel Xeon).", "Together these used 50 vCPU-minutes."]}}